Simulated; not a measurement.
{"formula": "TlMnVCl6", "space_group": "C2", "property": "band gap", "method": {"name": "HSE06, without phonons or spin–orbit coupling, but for the values that name the coupling", "program": "dft", "known_error": "In our tests on 44 magnetic insulators of 3d metals, HSE06 missed the measured gap, mostly an edge of absorption, by 0.7 eV on average, and was usually too wide."}, "notes": ["The least direct gap is taken within one spin.", "HSE06's band edges were sought on its k-mesh, at points where the ground state's bands lie at or near their edges, and where its own levels pointed to a narrower gap. So a place that symmetry doesn't fix is usually taken from those bands, and is only rough.", "HSE06 can hold up moments and open a false gap in a compound that is really a metal, as many with one d electron or a mixed valence are.", "That is with the moments along c, and is only an estimate, since a magnet's band edges may be other states in the two methods.", "Coordinates of k are in the reciprocal axes of the conventional cell.", "The remaining notes are on the crystal's structure and ground state.", "r²SCAN+U+rVV10 can choose the wrong magnetic order, or give one to a crystal that really has none.", "With a U, an order of the d orbitals can distort a crystal far more than it really does."], "caution": "The crystal's structure or ground state is in some doubt; see the notes after the results.", "values": {"band_gap_eV": 2.23, "gap_type": "indirect", "valence_top_at": "near k = (0.25, 1, 0.25)", "conduction_bottom_at": "zone-boundary point k = (0, 1, 0.5)", "least_direct_gap_eV": 2.31, "least_direct_gap_at": "near k = (0.25, 1, 0.25)", "band_gap_with_spin_orbit_eV": 2.23, "sizes_of_the_largest_moments_within_atomic_spheres_μB": {"Mn": 4.49, "V": 1.76}}, "structure": {"cell": {"a": 6.426, "b": 11.11, "c": 6.842, "beta": 90.6}, "sites": [["Tl", "2a", 0, 0, 0], ["Mn", "2b", 0, 0.332, 0.5], ["V", "2b", 0, 0.667, 0.5], ["Cl", "4c", 0.1221, 0.5066, 0.7072], ["Cl", "4c", 0.1755, 0.8079, 0.7052], ["Cl", "4c", 0.1972, 0.1804, 0.7036]], "relaxed_in": "r²SCAN+U+rVV10 (U = 1.7 eV on Mn and 1 eV on V)", "starting_structure": "a calculated one from the Alexandria database"}, "ground_state": {"method": "r²SCAN+U+rVV10", "program": "dft", "energy_above_hull_meV_per_atom": 28, "band_gap_eV": 1.13, "band_gap_with_spin_orbit_eV": 1.13, "magnetic_order": "ferromagnetic", "kind_of_order_is_decided_in_this_method": false}, "notes_on_the_results": {"notes": ["Both edges belong to the majority spin.", "Spin–orbit coupling doesn't change the gap in r²SCAN+U+rVV10 on this structure, and so is taken not to change HSE06's.", "The remaining notes are on the crystal's structure and ground state.", "The crystal's relaxation began in space group P312 with 9 atoms in the primitive cell, and didn't keep that symmetry.", "The magnetic order is undecided, since the lowest states are too close to rank with confidence.", "The gap depends on the order: in r²SCAN+U+rVV10 and on the same k-points, another state, with opposed spins and no net moment, has a gap that is 0.20 eV wider."]}, "run_times": {"this_property": ["HSE06 single point with band energies (9 atoms, 32 k-points, bands at 3 k-points, spin-polarised): 41 s on 16 vCPUs (AMD EPYC)."]}}